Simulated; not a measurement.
{"formula": "LaMnC2", "space_group": "Amm2", "property": "magnetocrystalline anisotropy and orbital moments", "method": {"name": "r²SCAN with spin–orbit coupling, in the projected form, by second variation, summed by tetrahedra", "program": "dft", "known_error": "On 20 ferromagnetic metals in our tests, given their measured structures and orders, it had the measured easy direction for 16 and the anisotropy constant within a factor of two for 10, but another order can reverse its sign. r²SCAN has no unique form for spins that can tilt. On 60 random magnets with small cells, in the DFT code but with smearing, older PAW data and coarser k-meshes, the spin–orbit part in its multicollinear form, which we trust less, differed from the projected form's by a median of 21%, and had the other sign for 6. In the projected form, second variation came within 10% of self-consistent runs for 56 of the 58 of those that had both."}, "notes": ["The anisotropy is for 0 K, and includes the dipolar energy. We haven't tested the orbital moments against measurements.", "The remaining notes are on the crystal's structure and ground state.", "r²SCAN can give a metal moments that are too large, or that the real one lacks, and can choose the wrong order."], "caution": "Some of these results are doubtful; see the notes after them.", "values": {"anisotropy_constant_MJ_per_m3": 0.052, "anisotropy_energy_meV_per_magnetic_atom": 0.019, "easy_axis": "c", "hard_axis": "a", "direction_is_clear_of_the_k_point_error": false, "spin_magnetisation_T": 0.46, "orbital_moments_μB": {"spins along c": {"La": -0.01, "Mn": 0.011}, "spins along b": {"La": -0.004, "Mn": 0.006}}}, "structure": {"cell": {"a": 4.009, "b": 4.7, "c": 6.217}, "sites": [["La", "2a", 0, 0, 0], ["Mn", "2b", 0.5, 0, 0.4052], ["C", "4e", 0.5, 0.1495, 0.7148]], "relaxed_in": "r²SCAN", "starting_structure": "a calculated one from the Alexandria database"}, "ground_state": {"method": "r²SCAN", "program": "dft", "energy_above_hull_meV_per_atom": 4, "magnetic_order": "ferromagnetic"}, "notes_on_the_results": {"notes": ["Spin–orbit coupling is added to the collinear state by second variation. In r²SCAN the spin moments within atomic spheres are La −0.12, Mn 2.67, C −0.07 μB.", "The easiest direction comes out as c. Spins along b cost 0.0190 meV per magnetic atom more, and along a, the hardest, 0.2056. The barrier between the first two is K = 0.052 MJ/m³, to within about 0.041 from the k-points and how they are summed. K is too near its error, so which direction is easier isn't settled.", "In meV per magnetic atom, the energy along b less that along c is made of +0.0110 from spin–orbit coupling in second variation with smearing, −0.0006 from removing the smearing and +0.0087 from the dipolar fields between the atoms (without a sample's shape). Half the change in each element's spin–orbit energy is La −0.0631, Mn +0.0799, C −0.0020. That splits what two elements cause together equally between them, and would add up to the first part if second order were exact.", "Orbital moments are means over a site's atoms, projected on orthogonalised (Löwdin) atomic orbitals, in second variation, and positive where parallel to the atom's spin.", "The anisotropy field 2|K|/M would be 0.284 T and the hardness 0.56, but no field, magnetic hardness or energy product is given as a value, since K's sign isn't settled.", "The elements' parts nearly cancel, so second variation may be far off a self-consistent result.", "The dipolar part is summed over the spin density of the run without spin–orbit coupling. It leaves out each atom's field on itself, taking an atom to be all the points that lie nearest to it. With touching spheres as the atoms, it would be +0.0113 meV per magnetic atom, in place of +0.0087.", "In its projected form, r²SCAN sees the spin density only along the direction that is being tested, so a tilt of the spins away from that direction has no exchange field.", "The finest k-mesh has 16,200 points. The directions' energies are summed on it by tetrahedra, which have no smearing but converge more slowly with the k-mesh. The density, the spin and orbital moments and the elements' shares have a Gaussian smearing of 0.1 eV. The PAW data and the cutoff, of 528 eV, are the defaults of the DFT code."]}, "run_times": {"this_property": ["r²SCAN single point (4 atoms, 600 k-points, spin-polarised): 16 s on 4 vCPUs (Intel Xeon).", "NumPy and SciPy, dipolar sum over the spin density: 1 s on 4 vCPUs (Intel Xeon).", "r²SCAN single point with force-theorem magnetic anisotropy, continued from the converged state, 2 runs (4 atoms, 600 k-points, spin-polarised): 2.0 min (4,800-point k-mesh for the non-self-consistent bands) and 4.9 min (16,200-point k-mesh for the non-self-consistent bands) on 4 vCPUs (Intel Xeon).", "Together these used 29 vCPU-minutes."]}}